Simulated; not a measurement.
{"formula": "CsTl2PuI6", "space_group": "P1", "property": "refractive index and optical absorption", "method": {"name": "r²SCAN+rVV10 by independent particles, moved to HSE06's gap, without excitons, local fields, phonons or spin–orbit coupling", "program": "dft", "known_error": "We have no test on magnets, and in our tests on 54 other crystals with direct gaps over 1.2 eV, it missed the refractive index measured below the gap by 3% on average."}, "notes": ["Spin–orbit coupling, which is left out, splits a partly filled f shell, and may change the gap and this spectrum markedly.", "The onsets share the error of HSE06's gap. We have no test on such magnets, and in our tests on four magnetic dioxides of actinides HSE06 missed the measured gap by 0.3 eV on average.", "Coordinates of k are in the reciprocal axes of the conventional cell.", "The remaining notes are on the crystal's structure and ground state.", "A partly filled 5f shell has several states in r²SCAN, and a calculation can end in one that is up to 0.1 eV per atom above the lowest, with another gap and another ranking of the magnetic orders. An order of the 5f electrons can distort a crystal far more here than it really does: in our tests it strained a cubic one by 3.5%.", "r²SCAN puts the filled 5f levels of plutonium too high and the empty ones too low, so the real gap may be much wider than r²SCAN's, as it was by 1.5 to 2 eV in our tests of three dioxides.", "With spin–orbit coupling a gap in r²SCAN+rVV10 is usually too narrow, so it needn't be nearer the real one than the gap without.", "r²SCAN+rVV10 can choose the wrong magnetic order, or give one to a crystal that really has none."], "caution": "Some of these results are doubtful; see the notes after them.", "values": {"refractive_index_at_long_wavelengths": 1.95, "electronic_permittivity": 3.8, "refractive_index_at_589_nm": 2.02, "refractive_index_at_589_nm_by_polarisation": {"at 38° from c": 2.01, "at 45° from b": 2.02, "at 31° from a": 2.02}, "birefringence_at_long_wavelengths": 0.01, "birefringence_at_589_nm": 0.013, "abbe_number": null, "onset_of_direct_absorption_at_1_per_μm_eV": 3.05, "onset_above_band_gap_eV": 0.56, "onset_of_direct_absorption_at_10_per_μm_eV": 4.69, "direct_absorption_at_589_nm_per_μm": 0, "efficiency_of_an_ideal_solar_cell_0.5_μm_thick_by_direct_absorption_percent": 4.1}, "structure": {"cell": {"a": 8.71, "b": 8.97, "c": 12.502, "alpha": 93.29, "beta": 90.82, "gamma": 90.27}, "sites": [["Cs", "1a", 0, 0, 0], ["Cs", "1a", 0.4822, 0.5175, 0.5015], ["Tl", "1a", 0.4877, 0.9144, 0.3027], ["Tl", "1a", 0.4999, 0.9585, 0.7784], ["Tl", "1a", 0.9842, 0.466, 0.2783], ["Tl", "1a", 0.9918, 0.4013, 0.8079], ["Pu", "1a", 0.4934, 0.5595, 0.9761], ["Pu", "1a", 0.9909, 0.0689, 0.4765], ["I", "1a", 0.0787, 0.3997, 0.5445], ["I", "1a", 0.1659, 0.1227, 0.2664], ["I", "1a", 0.2239, 0.7053, 0.8514], ["I", "1a", 0.2868, 0.9055, 0.5423], ["I", "1a", 0.3299, 0.2586, 0.9147], ["I", "1a", 0.3556, 0.5625, 0.2031], ["I", "1a", 0.595, 0.8858, 0.042], ["I", "1a", 0.6736, 0.6072, 0.7666], ["I", "1a", 0.713, 0.2171, 0.3644], ["I", "1a", 0.7805, 0.3806, 0.0437], ["I", "1a", 0.8197, 0.7706, 0.4149], ["I", "1a", 0.8688, 0.0517, 0.7067]], "relaxed_in": "r²SCAN+rVV10", "starting_structure": "a calculated one from the Alexandria database"}, "ground_state": {"method": "r²SCAN+rVV10", "program": "dft", "energy_above_hull_meV_per_atom": 53, "magnetic_order": "ferrimagnetic", "kind_of_order_is_decided_in_this_method": false}, "notes_on_the_results": {"notes": ["Every transition is moved up by 1.47 eV, which makes the least direct gap 2.51 eV, as in HSE06. That is also its band gap, to within 0.02 eV.", "The transition across r²SCAN+rVV10's least direct gap, at the zone-boundary point k = (0.5, 0, −0.5), is forbidden or nearly so: its Kane energy 2|p|²/m is under 0.01 eV. The first transition at that point whose mean Kane energy is 1 eV or more lies 2.53 eV higher.", "Direct absorption that is under 1 per μm, but can still matter in a thick piece, begins at the least direct gap of 2.51 eV.", "Some polarisation reaches 1 per μm at 2.82 eV, but from 2.86 to 3.02 eV none does, and only at 3.29 eV do they all. The first polarisation lies at 19° from a and the last at 35° from b, 88° apart. In between, the strongest absorption falls back to 0.02 per μm, at 2.94 eV.", "Up to 10 eV, the mean ε₂, smoothed by 0.1 eV, has peaks of 0.34 at 3.7 eV and 6.4 at 6.3 eV.", "The mean index rises by 0.0557 from 656 to 486 nm, for an Abbe number of 18.3, which doesn't count, since the crystal absorbs at or near those wavelengths.", "Sunlight (AM1.5G) offers 6.4 mA/cm² above the band gap of 2.49 eV, of which a film 500 nm thick on a mirror, with no reflection at its front, absorbs 2.1. With only the radiative loss of a perfect absorber with that gap, a film's efficiency would be 4.1%. That is as uncertain as the absorption near the edge.", "The shift exceeds the gap that it corrects, so the strength of the absorption near the edge is uncertain. Where that absorption is strong, the index is uncertain too, even at long wavelengths. In a magnet one shift for all transitions is crude, and those within an ion's own shell, which colour many such crystals, are missing. With Tl and Pu, spin–orbit coupling could lower the edge by anything from almost nothing to about 1.2 eV, and no value from this spectrum is corrected for that. If p, d or f levels of Tl, Pu and I form a band edge, spin–orbit coupling mixes them, which can brighten a weak or forbidden transition, though not one that parity forbids, and can shrink the spread between polarisations. r²SCAN+rVV10 misplaces the f levels of Pu, so the transitions from or to them are unreliable.", "A weaker band lies below the main absorption, and the onset at 1 per μm may be either's.", "The remaining notes are on the crystal's structure and ground state.", "The crystal's relaxation began in space group R3 with 10 atoms in the primitive cell, and didn't keep that symmetry.", "The ground state's moments on plutonium are the spins alone, without the orbital moments that spin–orbit coupling brings. The real moments on plutonium, and their order, may be quite different, or they may vanish.", "Its opposed Pu moments are equal, as in an antiferromagnet, and it counts as ferrimagnetic only because no symmetry relates their sites.", "The ground state's band edges weren't searched for again with spin–orbit coupling, so its gap with that may be too wide."]}, "run_times": {"this_property": ["HSE06 single point with band energies, 2 runs (20 atoms, 4 k-points, bands at 7 k-points, spin-polarised): 41 to 76 min each on 32 vCPUs (Intel Xeon).", "PBEsol+U single point (20 atoms, 4 k-points, spin-polarised): 5.8 min on 16 vCPUs (Intel Xeon).", "PBEsol+U single point (20 atoms, 4 k-points, spin-polarised): 74 s on 4 vCPUs (Intel Xeon).", "PBEsol+U search for the lowest filling of the orbitals (20 atoms, 4 k-points, spin-polarised, light settings): 22 min on 4 vCPUs (Intel Xeon).", "r²SCAN+rVV10 single point with independent-particle optics, with its SCF unconverged, 2 runs (20 atoms, 54 k-points, spin-polarised): 32 min (1 k-point for the optics, 63 empty bands) and 59 min (182 empty bands) on 16 vCPUs (Intel Xeon).", "r²SCAN+rVV10 single point with independent-particle optics, 2 runs (20 atoms, 54 k-points, spin-polarised): 20 min (1 k-point for the optics, 63 empty bands) and 75 min (182 empty bands, k·p interpolation between the k-points) on 32 vCPUs (Intel Xeon).", "Together these used 140 vCPU-hours."]}}